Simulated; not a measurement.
{"formula": "MnO", "space_group": "Fm-3m", "property": "relaxed structure and ground state", "method": {"name": "SCAN", "program": "VASP 6.6.1", "in_general": "The crystal is relaxed with density functional theory in VASP, a plane-wave PAW code, using SCAN, a meta-GGA functional, with spin. DFT starts from a learned potential's guess (PET-MAD or PET-OMat) where that lies near the starting structure, and from the starting structure too where the guess goes far. A few collinear magnetic orders are tried wherever a moment survives, and the relaxation keeps the starting symmetry unless such an order lowers it. All this is at 0 K, for perfectly ordered crystals, without zero-point energy, spin–orbit coupling, a Hubbard U or long-range dispersion forces. VASP gives the energies, forces and stresses, and our own optimiser moves the atoms and the cell, with the stress corrected for the finite cutoff."}, "structure": {"cell": {"a": 4.408}, "sites": [["Mn", "4a", 0, 0, 0], ["O", "4b", 0.5, 0.5, 0.5]], "relaxed_in": "SCAN", "starting_structure": "a measured one from the Crystallography Open Database", "before_relaxation": {"space_group": "Fm-3m", "cell": {"a": 4.446}, "sites": [["Mn", "4a", 0, 0, 0], ["O", "4b", 0.5, 0.5, 0.5]]}}, "values": {"volume_Å3_per_atom": 10.71, "density_g_per_cm3": 5.5, "formation_energy_eV_per_atom": -1.81, "band_gap_eV": 1.67, "least_direct_gap_eV": 2.3, "magnetic_order": "antiferromagnetic", "net_spin_moment_μB_per_formula_unit": 0.0, "largest_atomic_spin_moment_μB": 4.17}, "measured": ["Measured at an unlisted temperature: a = 4.446 Å (Zhang, Physics and Chemistry of Minerals, 1999; COD 9006658). The relaxed volume is 2.5% smaller."], "notes_on_the_results": {"notes": ["Relaxed MnO: space group Fm-3m, 2 atoms in the primitive cell, 10.71 Å³ per atom, 5.50 g/cm³", "Neighbours: Mn has 6 O at 2.20 Å [MnO₆ octahedron]. O has 6 Mn at 2.20 Å. The shortest Mn–Mn distance is 3.12 Å.", "Formation energy: −1.810 eV per atom, from antiferromagnetic δ-Mn (space group Im-3m, not its usual form) and O₂ molecules.", "Magnetism: antiferromagnetic, with no net moment. Spins are opposed in half of the Mn–Mn pairs at 3.12 Å and in all at 4.41 Å. The spins form alternating (111) layers, 2.5 Å apart. The pairs that O bridges at over 140° are Mn–O–Mn at 4.41 Å (180°), all opposed. The moments within atomic spheres, whose radii are about 0.4 of each atom's shortest bond and so grow with it, are Mn ±4.17 μB.", "This is the lowest state found from six collinear starts. On the structure relaxed from parallel spins, rougher runs with fewer k-points give the states these energies in meV per Mn, by the share of Mn–Mn pairs that are opposed: this order (half at 3.14 Å and all at 4.44 Å), −107; 2/3 at 3.14 Å and 1/3 at 4.44 Å, −89; 2/3 at 3.14 Å and none at 4.44 Å, −61; 1/4 at 3.14 Å and half at 4.44 Å, −59; parallel, 0. With each relaxed and with the full k-points, this state lies 120 meV per Mn below parallel spins. The list leaves out further states, from −55 up. In the list, the state at 0 is a metal.", "This order strains the crystal by up to 2.1%, which is averaged out in the structure above.", "Band gap (SCAN): 1.67 eV, indirect. The least direct gap is 2.30 eV. That is in the zone of the magnetic cell, which is twice as large as the crystal's primitive cell and folds its bands."]}, "run_times": {"this_calculation": ["VASP, SCAN single point, 11 runs (spin-polarised): from 46 s (2 atoms, 6×6×6 k-mesh, light settings) to 6.2 min (8 atoms, 216 k-points, light settings) on 4 vCPUs (AMD EPYC), summing to 31 min.", "The learned potential PET-OMat, finite-difference Hessian to precondition DFT's relaxation, 4 runs: from 8 s to 12 s (both of those: 4 atoms) on 4 vCPUs (AMD EPYC), summing to 38 s.", "VASP, SCAN relaxation, 2 runs (spin-polarised): 3.2 min (2 atoms, 13×13×13 k-mesh, 2 steps) and 5.5 min (4 atoms, 108 k-points, 3 steps) on 4 vCPUs (AMD EPYC).", "VASP, SCAN relaxation, 2 runs (spin-polarised, 3 steps): 3.8 min (2 atoms, 17×17×17 k-mesh) and 4.3 min (4 atoms, 500 k-points) on 16 vCPUs.", "VASP, SCAN single point with band energies (4 atoms, 500 k-points, bands at 188 k-points, spin-polarised): 3.9 min on 16 vCPUs (AMD EPYC).", "Together these used 5.8 vCPU-hours."]}}